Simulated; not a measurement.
{"formula": "CsBiHgBr6", "space_group": "P312", "property": "effective masses", "method": {"name": "r²SCAN+rVV10 without spin–orbit coupling or phonons, as the bare bands' conductivity masses, averaged over each edge's carriers at 300 K", "program": "The DFT code and BoltzTraP2 26.3.1"}, "notes": ["A carrier's mass is the harmonic mean over directions.", "The distance to the next band is the least at one k-point, among the states within 0.1 eV of the edge.", "Spin–orbit coupling on its heavy atoms can change the masses markedly.", "Coordinates of k are in the reciprocal axes of the conventional cell.", "The remaining notes are on the crystal's structure and ground state.", "With spin–orbit coupling a gap in r²SCAN+rVV10 is usually too narrow, so it needn't be nearer the real one than the gap without."], "caution": "Some of these results are doubtful; see the notes after them.", "structure": {"cell": {"a": 7.339, "c": 7.806}, "sites": [["Cs", "1a", 0, 0, 0], ["Bi", "1d", "1/3", "2/3", 0.5], ["Hg", "1f", "2/3", "1/3", 0.5], ["Br", "6l", 0.3795, 0.0054, 0.7138]], "relaxed_in": "r²SCAN+rVV10", "starting_structure": "a calculated one from the Alexandria database"}, "values": {"electron_mass_mₑ": 1.0, "electron_masses_by_direction_mₑ": {"in the ab plane": 1.0, "along c": 0.98}, "electron_density_of_states_mass_mₑ": 0.91, "effective_density_of_conduction_states_at_300_K_per_cm3": 2.2e+19, "conduction_bottom_at": "Γ", "distance_to_the_next_conduction_band_eV": 1.15, "hole_mass_mₑ": 21, "hole_masses_by_direction_mₑ": {"in the ab plane": 23, "along c": 18}, "hole_density_of_states_mass_mₑ": 19, "effective_density_of_valence_states_at_300_K_per_cm3": 2e+21, "valence_top_at": "near k = (0.33, 0.33, 0.49)", "distance_to_the_next_valence_band_eV": 0.0}, "ground_state": {"method": "r²SCAN+rVV10", "program": "dft", "energy_above_hull_meV_per_atom": 58, "magnetic_order": "none"}, "notes_on_the_results": {"notes": ["With spin–orbit coupling the conduction bottom is at a point near k = (0.33, 0.33, 0.25), so the electrons' masses may differ from these.", "The remaining notes are on the crystal's structure and ground state.", "Spin–orbit coupling narrows the gap in r²SCAN+rVV10 little, if at all. In our tests on such compounds of Pb, Bi or Po, that gap was typically 20 to 30% narrower than HSE06's, which may itself be too wide."], "on_the_method": {"known_error": "We have no test on bands as narrow as its holes', whose masses depend strongly on the functional, and whose real carriers often hop as small polarons."}}, "run_times": {"this_property": ["r²SCAN+rVV10 single point with band energies, 2 runs (9 atoms, 3×3×3 k-mesh): 8 s (bands at 1 k-point) and 27 s (bands at 33 k-points) on 4 vCPUs (Intel Xeon).", "r²SCAN+rVV10 single point with band energies, 4 runs (9 atoms, 3×3×3 k-mesh): from 7 s (bands at 149 k-points) to 13 s (bands at 320 k-points) on 16 vCPUs, summing to 43 s.", "BoltzTraP2, band interpolation and Boltzmann transport (9 atoms, 5 bands, 239 irreducible k-points): 5 s on 4 vCPUs (AMD EPYC).", "Together these used 14 vCPU-minutes."]}}